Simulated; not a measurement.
{"formula": "Rb2LiScBr6", "space_group": "Fm-3m", "property": "refractive index and optical absorption", "method": {"name": "r²SCAN+rVV10 by independent particles, moved to HSE06's gap, without excitons, local fields, phonons or spin–orbit coupling", "program": "dft", "known_error": "In our tests on 54 crystals with direct gaps over 1.2 eV, it missed the refractive index measured below the gap by 3% on average, while Abbe numbers were about a quarter too high, and absorption near the edge was often only half the measured."}, "notes": ["The onsets rest on HSE06's gap, which is too narrow in such halides, and leave out excitons, which lower a real edge and so take back part of that error. In our tests on five, that gap lay from 1.5 eV under the measured edge of absorption to 0.3 above it.", "The remaining notes are on the crystal's structure and ground state.", "The gap of a halide in r²SCAN+rVV10 is typically 25 to 35% too narrow, by our tests."], "caution": "Some of these results are doubtful; see the notes after them.", "values": {"refractive_index_at_long_wavelengths": 1.83, "electronic_permittivity": 3.34, "refractive_index_at_589_nm": 1.87, "abbe_number": 24, "onset_of_direct_absorption_at_1_per_μm_eV": 4.46, "onset_above_band_gap_eV": 0.11, "onset_of_direct_absorption_at_10_per_μm_eV": 4.74, "direct_absorption_at_589_nm_per_μm": 0, "efficiency_of_an_ideal_solar_cell_0.5_μm_thick_by_direct_absorption_percent": 0.0}, "structure": {"cell": {"a": 10.617}, "sites": [["Rb", "8c", 0.25, 0.25, 0.25], ["Li", "4a", 0, 0, 0], ["Sc", "4b", 0.5, 0.5, 0.5], ["Br", "24e", 0.2522, 0, 0]], "relaxed_in": "r²SCAN+rVV10", "starting_structure": "a calculated one from the Alexandria database"}, "ground_state": {"method": "r²SCAN+rVV10", "program": "dft", "energy_above_hull_meV_per_atom": 0, "magnetic_order": "none"}, "notes_on_the_results": {"notes": ["Every transition is moved up by 0.97 eV, which makes the least direct gap 4.34 eV, as in HSE06. That is also its band gap.", "The transition across r²SCAN+rVV10's least direct gap, at Γ, is forbidden or nearly so: its Kane energy 2|p|²/m is under 0.01 eV. The first transition at that point whose mean Kane energy is 1 eV or more lies 0.37 eV higher.", "Up to 11 eV, the mean ε₂, smoothed by 0.1 eV, has 5 peaks, of which the lowest in energy and the most prominent are 4.4 at 5.0 eV, 2.4 at 6.1 eV, 2.8 at 7.6 eV and 5.0 at 9.2 eV.", "Spin–orbit coupling, which is left out, narrows the least direct gap by 0.10 eV, and may move the onsets by as much."]}, "run_times": {"this_property": ["HSE06 single point with band energies (10 atoms, 16 k-points, bands at 2 k-points): 16 s on 16 vCPUs (Intel Xeon).", "r²SCAN+rVV10 single point with independent-particle optics (10 atoms, 4×4×4 k-mesh, 95 bands, k·p interpolation between the k-points): 20 s on 4 vCPUs (Intel Xeon).", "r²SCAN+rVV10 single point with independent-particle optics (10 atoms, 4×4×4 k-mesh, 1 k-point for the optics, 28 empty bands): 27 s on 4 vCPUs (Intel Xeon).", "Together these used 7.4 vCPU-minutes."]}}